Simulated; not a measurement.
{"material": "amorphous As₃₀Ge₂₆Te₄₄", "nominal_atomic_percent": {"As": 30.0, "Ge": 26.0, "Te": 44.0}, "how_its_cells_were_made": "A learned potential (a NEP) cooled 6 melts of about 100 atoms (starting temperature 1200 K) at 0.7 K/ps, under 0.3 GPa, and another, PET-MAD, annealed them. VASP, in r²SCAN+rVV10 without spin, then relaxed each glass's atoms and volume at 0 K. The melts were cooled under a load, which was chosen to bring six trial glasses near their measured densities. So fast a quench leaves more disorder than a real glass has, and the composition may really crystallise or unmix.", "cell": "Number 3 of 6. One cell's values scatter about the glass's.", "atoms_in_the_cell": {"As": 30, "Ge": 26, "Te": 44}, "structure": {"method": "A learned potential's quench, last relaxed in r²SCAN+rVV10 by our DFT code.", "cubic_cell_side_angstrom": 14.599, "positions_angstrom": {"As": [[3.79, 12.1, 0.19], [6.39, 10.63, 10.08], [0.88, 6.28, 1.76], [12.8, 1.17, 12.7], [12.88, 7.56, 6.33], [4.07, 11.02, 10.81], [3.17, 12.48, 9.04], [14.49, 8.2, 10.14], [10.75, 0.73, 6.82], [1.18, 8.73, 4.82], [0.12, 13.32, 13.76], [4.95, 12.57, 7.32], [1.68, 11.38, 13.61], [4.29, 9.68, 14.53], [2.55, 6.73, 5.34], [12.4, 8.71, 2.19], [4.55, 0.38, 6.84], [13.34, 6.53, 3.0], [14.14, 14.05, 11.48], [3.86, 1.09, 2.8], [10.14, 7.68, 2.09], [3.19, 10.05, 5.48], [6.64, 9.75, 13.77], [6.84, 12.74, 8.91], [1.9, 0.25, 14.57], [7.89, 4.97, 11.66], [9.38, 9.26, 7.66], [6.97, 7.57, 0.29], [8.36, 0.12, 6.48], [1.3, 0.77, 10.27]], "Ge": [[2.07, 10.75, 7.61], [12.73, 2.6, 2.87], [1.72, 8.52, 2.4], [5.3, 14.59, 4.49], [0.57, 10.23, 0.92], [9.21, 1.63, 2.75], [7.84, 10.9, 1.05], [9.0, 3.27, 0.66], [2.17, 14.28, 3.97], [6.21, 6.14, 13.07], [1.6, 2.95, 11.46], [1.32, 6.17, 7.43], [9.32, 0.54, 10.24], [8.78, 11.71, 7.65], [9.35, 7.62, 14.32], [9.87, 5.5, 3.88], [12.64, 2.47, 10.61], [7.39, 1.42, 11.85], [4.69, 12.71, 12.56], [5.34, 5.24, 7.85], [13.28, 9.11, 8.2], [1.72, 5.02, 3.76], [5.91, 12.13, 4.12], [14.07, 4.27, 7.77], [3.93, 4.09, 11.0], [5.89, 7.11, 9.41]], "Te": [[13.27, 9.02, 14.22], [5.72, 9.23, 7.92], [10.98, 9.18, 5.51], [4.35, 8.68, 2.36], [12.08, 4.86, 1.41], [14.2, 4.6, 10.79], [4.67, 4.23, 14.07], [9.87, 9.68, 12.8], [11.17, 9.65, 9.59], [2.26, 8.39, 8.91], [14.48, 3.48, 4.82], [3.96, 3.54, 3.82], [5.82, 6.31, 5.52], [12.28, 14.19, 5.01], [10.63, 2.94, 4.6], [1.96, 0.21, 6.49], [4.45, 7.41, 11.6], [10.8, 13.23, 8.6], [7.29, 1.74, 4.69], [8.36, 7.06, 10.18], [10.76, 14.07, 2.66], [0.96, 2.66, 14.05], [2.99, 4.16, 8.15], [6.5, 2.18, 14.46], [8.7, 12.48, 5.15], [7.12, 3.4, 8.24], [11.7, 5.63, 7.71], [10.55, 14.43, 12.51], [14.04, 10.38, 11.38], [5.33, 1.83, 10.08], [8.25, 9.31, 3.13], [0.06, 14.2, 2.45], [10.3, 11.34, 0.36], [14.19, 11.4, 7.33], [3.07, 11.85, 3.47], [6.75, 13.11, 1.77], [7.74, 4.88, 2.36], [13.78, 11.57, 2.76], [8.46, 5.72, 6.31], [10.0, 5.35, 13.16], [7.21, 13.35, 12.52], [10.3, 3.03, 9.81], [13.8, 1.29, 8.59], [3.52, 0.44, 12.43]]}}, "density": {"method": "The volume that VASP's r²SCAN+rVV10 gave after the learned potential's quench.", "known_error": "It was about 4% under the measured density in 32 chalcogenide glasses and films.", "g_per_cm3": 5.2}, "thermal_conductivity": {"method": "Calculated by the harmonic theory of Allen and Feldman, in r²SCAN+rVV10 without spin, by our plane-wave PAW DFT code. That relaxed the cell's atoms again at its volume, to 0.003 eV/Å, and found its force constants by perturbation theory, at 300 eV and Γ. They were interpolated to 4×4×4 wavevectors, with the long-ranged forces of the Born charges. A mode's diffusivity sums its couplings to the others by the heat flux, and we gave that sum's delta function a Gaussian's standard deviation of 0.35 meV, which is four spacings of the lower half of the modes. The modes have Bose–Einstein statistics, and the structure is frozen at every temperature. Anharmonicity, the long free paths of sound waves, any electrons' heat and a film's interfaces are left out.", "known_error": "It usually reads low, and it failed its check on changes. For about 35 chalcogenide glasses and films at room temperature, it gave a median of about 0.75 of the measured value, and 0.6 to 1.15 for eight in ten. Most bulk selenides read about 0.7, as did Ge₂Sb₂Te₅, the best-measured film, while one laboratory's films and two Te-rich glasses mostly read high. It followed the changes among bulk Ge–Ga–Se glasses, but among like tellurides it did worse than assuming none. Other temperatures are unchecked, and many such glasses soften or crystallise below 600 K.", "at_300_k_w_per_m_k": 0.146, "along_x_y_and_z_at_300_k_w_per_m_k": [0.156, 0.14, 0.142], "by_temperature_w_per_m_k": {"100 K": 0.135, "150 K": 0.141, "200 K": 0.144, "250 K": 0.145, "300 K": 0.146, "400 K": 0.147, "500 K": 0.147, "600 K": 0.147}}, "dielectric_response": {"method": "Perturbation theory in r²SCAN+rVV10 by our DFT code, on one shifted k-point, with the ions' part from the harmonic modes at Γ. One soft mode can dominate that part in a cell.", "known_error": "These weren't checked against measurements, and defect levels in a quenched cell's gap can inflate them. In 99 chalcogenide cells the electronic constant was a median 6% above that of a method in VASP, and the static one 9%. In this cell, the program warned that the k-points may be too few for this response.", "electronic_dielectric_constant": 16.7, "static_dielectric_constant": 26.7, "mean_born_charges_e": {"As": 0.17, "Ge": 1.91, "Te": -1.25}}, "run_times": ["r²SCAN+rVV10 relaxation, perturbation theory with a field and Allen–Feldman sums in our DFT code (100 atoms): 1,065 s on 16 vCPUs (AMD EPYC)."]}